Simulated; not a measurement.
{"formula": "KClO3", "space_group": "P2_1/m", "property": "relaxed structure and ground state", "method": {"name": "optB86b-vdW", "program": "VASP 6.6.1", "in_general": "The crystal is relaxed with density functional theory in VASP, a plane-wave PAW code, using optB86b-vdW, a nonlocal van der Waals functional, with spin. DFT starts from a learned potential's guess (PET-MAD or PET-OMat) where that lies near the starting structure, and from the starting structure too where the guess goes far. A few collinear magnetic orders are tried wherever a moment survives, and the relaxation keeps the starting symmetry unless such an order lowers it. All this is at 0 K, for perfectly ordered crystals, without zero-point energy, spin–orbit coupling or a Hubbard U. VASP gives the energies, forces and stresses, and our own optimiser moves the atoms and the cell, with the stress corrected for the finite cutoff."}, "structure": {"cell": {"a": 4.658, "b": 5.565, "c": 6.874, "beta": 108.18}, "sites": [["K", "2e", 0.1487, 0.25, 0.2911], ["Cl", "2e", 0.4499, 0.25, 0.8272], ["O", "2e", 0.7902, 0.25, 0.8805], ["O", "4f", 0.3382, 0.0321, 0.6941]], "relaxed_in": "optB86b-vdW", "starting_structure": "a measured one from the Crystallography Open Database", "before_relaxation": {"space_group": "P2_1/m", "cell": {"a": 4.63, "b": 5.568, "c": 6.968, "beta": 108.37}, "sites": [["K", "2e", 0.1469, 0.25, 0.2914], ["Cl", "2e", 0.4465, 0.25, 0.8255], ["O", "2e", 0.7844, 0.25, 0.8835], ["O", "4f", 0.3399, 0.0361, 0.6943]]}}, "values": {"volume_Å3_per_atom": 16.93, "density_g_per_cm3": 2.4, "formation_energy_eV_per_atom": -0.864, "band_gap_eV": 5.34, "least_direct_gap_eV": 5.34, "magnetic_order": "none"}, "measured": ["Measured at an unlisted temperature: a = 4.630 Å, b = 5.568 Å, c = 6.968 Å and β = 108.37° (Acta Crystallographica B 37, 913, 1981; COD 2106873). The relaxed volume is 0.7% smaller. In the measured cell, the relaxed fractional coordinates put every atom within 0.04 Å of its measured place."], "notes_on_the_results": {"notes": ["Relaxed KClO₃: space group P2_1/m, 10 atoms in the primitive cell, 16.93 Å³ per atom, 2.40 g/cm³", "Neighbours: K has 9 O at 2.79 to 3.07 Å. Cl has 3 O at 1.51 Å. O1 has 1 Cl at 1.51 Å and 3 K (1 at 2.80 and 2 at 3.07 Å). O2 has 1 Cl at 1.51 Å and 3 K (1 at 2.79, 1 at 2.84 and 1 at 2.90 Å).", "Formation energy: −0.864 eV per atom, from bcc K (space group Im-3m), Cl₂ molecules and O₂ molecules.", "Magnetism: no moments survive from a start with parallel spins.", "Band gap (optB86b-vdW): 5.34 eV, direct, at a point near k = (0.5, 0.27, −0.49). Here k is in the reciprocal axes of the conventional cell."]}, "run_times": {"this_calculation": ["VASP, optB86b-vdW single point, 2 runs (10 atoms): 47 s (30 k-points, spin-polarised, light settings) and 87 s (144 k-points) on 16 vCPUs.", "The learned potential PET-OMat, finite-difference Hessian to precondition DFT's relaxation (10 atoms): 15 s on 4 vCPUs (AMD EPYC).", "VASP, optB86b-vdW relaxation (10 atoms, 30 k-points, 6 steps): 2.7 min on 16 vCPUs (Intel Xeon).", "VASP, optB86b-vdW single point with band energies (10 atoms, 60 k-points, bands at 201 k-points): 2.2 min on 16 vCPUs (Intel Xeon).", "Together these used 1.9 vCPU-hours."]}}